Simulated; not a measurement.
{"formula": "Fe2O(SO4)2·7H2O", "space_group": "P-1", "property": "refractive index and optical absorption", "method": {"name": "r²SCAN+U+rVV10 by independent particles, moved to HSE06's gap, without excitons, local fields, phonons or spin–orbit coupling", "program": "dft", "known_error": "We have no test on magnets, and in our tests on 54 other crystals with direct gaps over 1.2 eV, it missed the refractive index measured below the gap by 3% on average."}, "notes": ["In a magnet one shift for all transitions is crude, and those within an ion's own shell, which colour many such crystals, are missing. Local fields would lower the index and the absorption most for light polarised perpendicular to its chains.", "The onsets share the error of HSE06's gap. In our tests on 44 magnetic insulators of 3d metals, HSE06 missed the measured gap, mostly an edge of absorption, by 0.7 eV on average, and was usually too wide.", "The remaining notes are on the crystal's structure and ground state.", "In our tests on oxides, the gap in r²SCAN with a U missed measured ones by 0.5 eV on average, and was about as often too wide as too narrow.", "r²SCAN+U+rVV10 can choose the wrong magnetic order, or give one to a crystal that really has none."], "values": {"refractive_index_at_long_wavelengths": 1.61, "electronic_permittivity": 2.6, "refractive_index_at_589_nm": 1.64, "refractive_index_at_589_nm_by_polarisation": {"at 33° from b": 1.59, "at 33° from a": 1.66, "at 5° from c": 1.67}, "birefringence_at_long_wavelengths": 0.072, "birefringence_at_589_nm": 0.085, "abbe_number": 28, "onset_of_direct_absorption_at_1_per_μm_eV": 3.99, "onset_above_band_gap_eV": 0.1, "onset_of_direct_absorption_at_10_per_μm_eV": 4.22, "direct_absorption_at_589_nm_per_μm": 0, "efficiency_of_an_ideal_solar_cell_0.5_μm_thick_by_direct_absorption_percent": 0.0}, "measured": ["Measured: refractive index 1.621 (amarantite, at 589 nm, greatest principal value).", "Measured: refractive index 1.598 (amarantite, at 589 nm, middle principal value).", "Measured: refractive index 1.516 (amarantite, at 589 nm, least principal value)."], "structure": {"cell": {"a": 6.587, "b": 8.68, "c": 11.479, "alpha": 98.79, "beta": 95.7, "gamma": 90.14}, "sites": [["Fe", "2i", 0.1454, 0.4086, 0.4352], ["Fe", "2i", 0.2278, 0.4302, 0.7395], ["H", "2i", 0.0294, 0.8094, 0.467], ["H", "2i", 0.0558, 0.86, 0.6054], ["H", "2i", 0.0659, 0.7534, 0.2169], ["H", "2i", 0.1113, 0.1336, 0.7354], ["H", "2i", 0.1684, 0.9055, 0.7967], ["H", "2i", 0.1947, 0.7937, 0.0529], ["H", "2i", 0.3114, 0.8761, 0.174], ["H", "2i", 0.3436, 0.9521, 0.7236], ["H", "2i", 0.311, 0.1209, 0.2807], ["H", "2i", 0.34, 0.3765, 0.9594], ["H", "2i", 0.3807, 0.9903, 0.3548], ["H", "2i", 0.4523, 0.6506, 0.6811], ["H", "2i", 0.5301, 0.3331, 0.8838], ["H", "2i", 0.4709, 0.361, 0.1847], ["S", "2i", 0.0752, 0.3153, 0.1448], ["S", "2i", 0.4399, 0.715, 0.4326], ["O", "2i", 0.0383, 0.1935, 0.4618], ["O", "2i", 0.0299, 0.5323, 0.8473], ["O", "2i", 0.0468, 0.2368, 0.7312], ["O", "2i", 0.0633, 0.812, 0.912], ["O", "2i", 0.1166, 0.4937, 0.597], ["O", "2i", 0.1438, 0.2864, 0.2687], ["O", "2i", 0.1948, 0.9547, 0.7284], ["O", "2i", 0.2589, 0.3242, 0.0838], ["O", "2i", 0.2598, 0.7747, 0.1298], ["O", "2i", 0.2865, 0.5907, 0.3828], ["O", "2i", 0.3428, 0.8636, 0.4622], ["O", "2i", 0.4037, 0.395, 0.8891], ["O", "2i", 0.3963, 0.0293, 0.2803], ["O", "2i", 0.4091, 0.6281, 0.7558], ["O", "2i", 0.4164, 0.2738, 0.6579], ["O", "2i", 0.4428, 0.3306, 0.4597]], "relaxed_in": "r²SCAN+U+rVV10 (U = 2.5 eV on Fe)", "starting_structure": "a measured one from the Crystallography Open Database"}, "ground_state": {"method": "r²SCAN+U+rVV10", "program": "dft", "energy_above_hull_meV_per_atom": 0, "magnetic_order": "ferrimagnetic"}, "notes_on_the_results": {"notes": ["Every transition is moved up by 1.07 eV, which makes the least direct gap 3.92 eV, as in HSE06. The band gap in HSE06 is 3.90 eV, and without phonons nothing is absorbed between the two.", "The transition across r²SCAN+U+rVV10's least direct gap, at Γ, is forbidden or nearly so: its Kane energy 2|p|²/m is under 0.01 eV. The first transition at that point whose mean Kane energy is 1 eV or more lies 2.51 eV higher.", "Some polarisation reaches 1 per μm at 3.98 eV, and at 4.08 eV all of them do, a spread of 0.11 eV. The first polarisation lies at 15° from c and the last at 23° from b, 86° apart.", "Up to 11 eV, the mean ε₂, smoothed by 0.1 eV, has peaks of 1.1 at 4.3 eV, 1.1 at 5.9 eV and 0.75 at 6.9 eV.", "The remaining notes are on the crystal's structure and ground state.", "Its volume ends 5% smaller than in the measured structure from which it began. The calculation leaves out thermal and zero-point expansion.", "Its opposed Fe moments are equal, as in an antiferromagnet, and it counts as ferrimagnetic only because no symmetry relates their sites."]}, "run_times": {"this_property": ["HSE06 single point with band energies (68 atoms, 12 k-points, bands at 5 k-points, spin-polarised): 70 s on 32 vCPUs (AMD EPYC).", "r²SCAN+U+rVV10 single point with independent-particle optics (68 atoms, 72 k-points, 36-point k-mesh for the optics, 334 bands, k·p interpolation between the k-points, spin-polarised): 3.7 min on 16 vCPUs (AMD EPYC).", "r²SCAN+U+rVV10 single point with independent-particle optics (68 atoms, 72 k-points, 1 k-point for the optics, 114 empty bands, spin-polarised): 3.5 min on 16 vCPUs (AMD EPYC).", "Together these used 2.6 vCPU-hours."]}}